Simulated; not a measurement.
{"material": "ZrO2 with Y on 12.5% of the cation sites and compensating vacancies on 3.12% of the O sites, with the dopants filling adjacent cation planes in turn, normal to the polar phase's c axis, stress-free", "series": ["ZrO2 with 4 Y on cation sites and 2 anion vacancies, in a cell of 32 formula units, stress-free: the dopants' arrangement changes", "ZrO2 with 4 X on cation sites and 2 anion vacancies, in a cell of 32 formula units, with the dopants filling adjacent cation planes in turn, normal to the polar phase's c axis, stress-free: the element X changes", "ZrO2 with 2n Y on cation sites and n anion vacancies, in a cell of 32 formula units, with the dopants filling adjacent cation planes in turn, normal to the polar phase's c axis, stress-free: the number n changes"], "method": "Plane-wave PAW DFT in our DFT code, with static nuclei, in a neutral periodic cell of 32 formula units, Zr28Y4O62. Structures were searched with the learned potential PET-MAD, which also proposed the steps, and relaxed on r²SCAN+rVV10's forces at the k-point (¼, ¼, ¼). Values in r²SCAN, PBEsol and LDA are each relaxed again in that functional, on its own lattice, and HSE06's are single points on the r²SCAN+rVV10 structures. Energies, gaps and charges are taken on four k-points that include Γ, after a search for lower electronic states, which also tries spin in the main method, and in the others if the gap is narrow. A gap is between the last filled and the first empty level there, a defect's included. The smooth cutoff is centred at 570 eV, or 510 eV in HSE06. The cell's edges are free and its angles held. The polar phase's long axis is a, its polar and spacer layers alternate along b, and its polar axis is c. Space groups are those of the pure oxides. The starting state was tested for a plateau by relaxing its atoms further, towards 0.001 eV/Å, and then its cell if they moved, and any fall of over 0.5 meV per formula unit was kept. The reversed states and any minimum on a route weren't tested so. Coordinations are Hoppe's effective ones, with their weighted bond lengths. The dopants' and vacancies' sites aren't searched again in the reversed state, so it can differ in energy. Uniform reversal is a climbing elastic band on which the rows of anions along c are held in step, as is the ions' net shift along a and b. The atoms are otherwise free. A barrier is its top over the starting state. That top wasn't tested for a second unstable direction, so a lower way may lie beside it. The polarisation is half the charge that a reversal moves along c, by Berry phases. Those phases, and the images' and the reversed state's energies, are at (¼, ¼, ¼). The steepest slope is the field along c at which the band's own path would run downhill throughout. Nothing is relaxed in a field, so it only estimates the intrinsic coercive field. Real films switch by nuclei and moving walls, at lower fields.", "known_errors": ["The checks against measurements give mean differences, for r²SCAN+rVV10 unless another method is named. Our marks were set beforehand. A value's is in brackets, and changes between compositions or stresses have to be within 50% of their size, with 80% going the right way.", "The polarisation by the tetragonal route, against spontaneous ones inferred from Y-doped HfO2 films: 12% off on 3 values (mark 20%). This met our marks.", "That polarisation, against √3 times the remanent one of (111) HfO2 films with Ce, Y or Zr: 2.1 times as large on 5 values (mark 20%); the changes are 46% off; 2 of 2 go the right way. This missed our marks. A remanent value counts only the part of a film that is polar and switches.", "The steepest slope of a uniform reversal's energy against its polarisation, on the route where it's least, against the coercive fields along c of (111) HfO2 films with Ce, Y or Zr: 7.7 times as large on 5 values (mark 50%). This missed our marks. Films switch by nuclei and moving walls.", "Barriers have no measured values. Other dopants weren't checked, nor the effects of vacancies or strain.", "VASP's r²SCAN+rVV10 differs by 4% on 22 barriers (of 74 meV per formula unit on average).", "In undoped crystals, on 24 barriers (of 106 meV per formula unit on average), the differences from the RPA are 5% for r²SCAN+rVV10, 7% for r²SCAN, 5% for PBEsol, 9% for LDA and 12% for HSE06.", "The free path is searched twice, the second time harder, and the lower sound one is kept. ", "Our DFT code warns that the Berry phases' mesh is coarse, but 2×2×4 k-points changed 15 polarisations by 0.3% at most.", "Another quasi-random arrangement of the dopants changed 48 uniform barriers by 11% on average, and 37 meV per formula unit at most."], "doubts": ["Some of these results are doubtful; see the notes after them."], "starting_state": {"r²SCAN+rVV10": {"a_b_c_A": [5.233, 5.115, 5.142], "volume_per_cation_site_A3": 34.4, "by_element": {"Y": {"coordination": 7.0, "bond_A": 2.301, "bader_charge_e": 2.25}, "Zr": {"coordination": 6.6, "bond_A": 2.144, "bader_charge_e": 2.69}, "O": {"coordination": 3.4, "bond_A": 2.157, "bader_charge_e": -1.36}}, "mean_anion_shifts_from_fluorite_A": {"tetragonal_along_a": 0.269, "polar_along_c": 0.176, "antipolar_along_c": 0.161}}, "gap_eV": {"r²SCAN+rVV10": 4.08, "HSE06": 5.19}}, "uniform_reversal": {"by the tetragonal structure": {"motion": "The threefold oxygens go back through their fluorite sites, and the same layers end polar.", "no_band_to_a_reversed_state": "In r²SCAN+rVV10 the reversed state relaxed to a structure nearer to the tetragonal phase. It ended 0.24 Å rms from the pure tetragonal phase, with 1 atom over 0.7 Å from its sites, and 19% of the way to the polar phase.", "barrier_to_the_tetragonal_phase_meV_per_formula_unit": {"r²SCAN+rVV10": 1.9, "HSE06": 3.6}, "r²SCAN+rVV10": {"tetragonal_minimum": "yes", "anions'_mean_travel_against_the_cations_A": 0.147, "effective_charge_of_an_anion_over_that_travel_e": -2.01, "images": {"charge_switched_uC_per_cm2": [0.0, 4.1, 7.6, 14.4, 20.5, 24.7, 26.8], "energy_meV_per_formula_unit": [0.0, 1.4, 1.9, -2.9, -13.1, -20.7, -23.6], "largest_force_left_eV_per_A": 0.03}}, "top": {"r²SCAN+rVV10": {"a_b_c_A": [5.214, 5.122, 5.136], "volume_per_cation_site_A3": 34.3, "by_element": {"Y": {"coordination": 7.3, "bond_A": 2.309, "bader_charge_e": 2.26}, "Zr": {"coordination": 6.5, "bond_A": 2.143, "bader_charge_e": 2.69}, "O": {"coordination": 3.4, "bond_A": 2.158, "bader_charge_e": -1.36}}, "mean_anion_shifts_from_fluorite_A": {"tetragonal_along_a": 0.243, "polar_along_c": 0.13, "antipolar_along_c": 0.104}}, "gap_eV": {"r²SCAN+rVV10": 4.21, "HSE06": 5.33}}}, "with the layers changing roles": {"motion": "The spacer layers turn polar as the polar ones turn into spacers. Halfway is the Pbcn structure, or the tetragonal one where the antipolar shift vanishes.", "no_band_to_a_reversed_state": "In r²SCAN+rVV10 the reversed state relaxed to a structure nearer to the tetragonal phase. It ended 0.24 Å rms from the pure tetragonal phase, with 1 atom over 0.7 Å from its sites, and 18% of the way to the polar phase."}, "across the cation planes": {"motion": "The threefold oxygens go on through a plane of cations, by the Pbcm structure. That moves charge the opposite way to the other two routes.", "no_band_to_a_reversed_state": "In r²SCAN+rVV10 the reversed state relaxed to a structure nearer to the tetragonal phase. It ended 0.26 Å rms from the pure tetragonal phase, with 1 atom over 0.7 Å from its sites, and 17% of the way to the antipolar phase."}}, "notes_on_the_results": {"doubts": ["The cell that is listed as the polar phase is strongly distorted, and lies 40% of the way to the tetragonal phase. The other energies count from it.", "In LDA, the polar phase relaxed to a structure nearer to the cubic phase. It ended 0.21 Å rms from the pure cubic phase, with 0 atoms over 0.7 Å from its sites, and 14% of the way to the polar phase."]}, "run_times": ["tighter r²SCAN+rVV10 relaxations of the phases in our DFT code, 4 runs (94 atoms): 39 to 354 s each on 8 vCPUs (AMD EPYC, Intel Xeon).", "one route's r²SCAN+rVV10 relaxations and elastic bands in our DFT code, with starts and steps from PET-MAD, 3 runs (94 atoms): 305 to 1,427 s each on 4 vCPUs (AMD EPYC).", "r²SCAN+rVV10 single points in our DFT code, with a search for lower electronic states and Bader charges (94 atoms): 547 s on 8 vCPUs (AMD EPYC).", "the phases, bands and saddle relaxed again in r²SCAN, in our DFT code, with steps from PET-MAD (94 atoms): 208 s on 8 vCPUs (AMD EPYC).", "tighter r²SCAN relaxations of the phases in our DFT code (94 atoms): 208 s on 8 vCPUs (AMD EPYC).", "r²SCAN single points in our DFT code, with a search for lower electronic states (94 atoms): 231 s on 16 vCPUs (Intel Xeon 6975P-C).", "the phases, bands and saddle relaxed again in PBEsol, in our DFT code, with steps from PET-MAD (94 atoms): 235 s on 8 vCPUs (Intel Xeon).", "tighter PBEsol relaxations of the phases in our DFT code (94 atoms): 368 s on 8 vCPUs (Intel Xeon).", "PBEsol single points in our DFT code, with a search for lower electronic states (94 atoms): 60 s on 16 vCPUs (Intel Xeon 6975P-C).", "the phases, bands and saddle relaxed again in LDA, in our DFT code, with steps from PET-MAD (94 atoms): 1,367 s on 8 vCPUs (Intel Xeon).", "tighter LDA relaxations of the phases in our DFT code (94 atoms): 92 s on 8 vCPUs (AMD EPYC).", "LDA single points in our DFT code, with a search for lower electronic states (94 atoms): 38 s on 16 vCPUs (Intel Xeon 6975P-C).", "HSE06 single points in our DFT code, with a search for lower electronic states (94 atoms): 35 s on one H100.", "r²SCAN+rVV10 single points in our DFT code, with a search for lower electronic states and Berry phases (94 atoms): 229 s on 8 vCPUs (AMD EPYC)."]}